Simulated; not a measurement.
{"formula": "C8H5F2N3S", "space_group": "P2_1/c", "property": "spin–orbit splittings at the band edges", "method": {"name": "r²SCAN with spin–orbit coupling", "program": "dft", "known_error": "In our tests on 11 semiconductors with no atom heavier than tellurium, r²SCAN's split-off energies were typically 5% under the measured ones (in Carrier and Wei, arXiv:cond-mat/0403409), while its gaps are usually too narrow, and its spin splittings have had only one test against measurement (Sakano et al., arXiv:1205.3005)."}, "notes": ["The bands, and so the gap, were made self-consistent with spin–orbit coupling, with no atom moved.", "The crystal has an inversion, which with time reversal keeps every level twofold, so no band's spins are split.", "Coordinates of k are in the reciprocal axes of the conventional cell.", "The remaining notes are on the crystal's structure and ground state.", "In a crystal of molecules, the gap in r²SCAN+rVV10 was typically 35 to 45% narrower than by G₀W₀ in our tests."], "caution": "The crystal's structure or ground state is in some doubt; see the notes after the results.", "structure": {"cell": {"a": 8.444, "b": 8.788, "c": 10.799, "beta": 96.93}, "sites": [["C", "4e", 0.0783, 0.2162, 0.1537], ["C", "4e", 0.1063, 0.1564, 0.5834], ["C", "4e", 0.1368, 0.077, 0.1214], ["C", "4e", 0.1892, 0.1699, 0.4804], ["C", "4e", 0.2254, 0.0564, 0.0208], ["C", "4e", 0.2453, 0.1886, 0.9519], ["C", "4e", 0.292, 0.5895, 0.4901], ["C", "4e", 0.3904, 0.6839, 0.9008], ["H", "4e", 0.0129, 0.2236, 0.2336], ["H", "4e", 0.0641, 0.046, 0.6096], ["H", "4e", 0.2136, 0.0733, 0.4236], ["H", "4e", 0.4379, 0.591, 0.7391], ["H", "4e", 0.5038, 0.0166, 0.3752], ["N", "4e", 0.3312, 0.6968, 0.5717], ["N", "4e", 0.3868, 0.6749, 0.023], ["N", "4e", 0.4404, 0.5723, 0.8317], ["S", "4e", 0.3243, 0.6413, 0.3385], ["F", "4e", 0.1036, 0.5447, 0.6892], ["F", "4e", 0.3249, 0.1762, 0.8517]], "relaxed_in": "r²SCAN+rVV10", "starting_structure": "a measured one from the Crystallography Open Database"}, "values": {"r²SCAN_gap_without_the_coupling_eV": 2.85, "r²SCAN_gap_with_the_coupling_eV": 2.85, "valence_top_at": "Γ", "conduction_bottom_at": "near k = (0, 0.17, 0)", "valence_spin_splitting_meV": 0, "valence_spin_splitting_coefficient_α_eV_Å": 0, "conduction_spin_splitting_meV": 0, "conduction_spin_splitting_coefficient_α_eV_Å": 0}, "ground_state": {"method": "r²SCAN+rVV10", "program": "dft", "energy_above_hull_meV_per_atom": 323, "magnetic_order": "none"}, "notes_on_the_results": {"notes": ["Without the coupling, neither edge is a threefold level that lies clear of the other bands, so no split-off energy is given.", "The remaining notes are on the crystal's structure and ground state.", "Its volume ends 8% smaller and its cell's a ends 7% shorter than in the measured structure from which it began. The calculation leaves out thermal and zero-point expansion."]}, "run_times": {"this_property": ["r²SCAN single point, 2 runs (76 atoms): 10 s (12 k-points) and 25 s (54 k-points) on 16 vCPUs (Intel Xeon).", "r²SCAN single point with band energies, 2 runs (76 atoms, 12 k-points): 20 s (bands at 14 k-points) and 43 s (bands at 60 k-points) on 16 vCPUs (Intel Xeon).", "r²SCAN+SOC single point with band energies (76 atoms, 12 k-points, with a search for the band edges over many further k-points): 45 s on 16 vCPUs (Intel Xeon).", "Together these used 38 vCPU-minutes."]}}